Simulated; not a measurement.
{"film": "amorphous In–Zn oxide (In:Zn = 1:2)", "defect": "one added Cl", "series": "Added Cl atoms in amorphous In–Zn oxide (In:Zn = 1:2), from site to site", "method": "Plane-wave PAW DFT in our DFT code, at the one k-point (¼, ¼, ¼) and at the film's own fixed lattice. r²SCAN found the structures, with the middle of a smooth cutoff at 330 eV in the searches and then at 540 eV. HSE06, DD-PBE0 and HISS are single points at those structures, at 510 eV. DD-PBE0 has 1/ε∞ = 0.249 of exact exchange, by the film's calculated ε∞, and HISS is a double range-separated hybrid. An even number of electrons was relaxed without spin, and then tested for a lower magnetic state in r²SCAN, but not in the hybrids. \"HSE06, relaxed\" is no single point, but has each structure converged again in HSE06. At each charge DFT relaxed starting structures about the site. Where a first round of those gave a form of the wanted sort, with an even number of electrons, a learned potential proposed more. The lowest form of that sort was taken, which needn't be the lowest in the cell. Where hops were searched, it then settled, step by step, into any lower minimum that it reaches with its charge kept, either over less than 0.2 eV or, if that minimum is no hop away, by a way no higher than its lowest hop. The film wasn't annealed about it. Only the ion Cl⁻ was searched, between the film's atoms or in the place of an O that it pushes out. The first starts lay within about 3.5 Å of the chosen O, and were followed wherever they relaxed to. A formation energy has the Fermi level at the same method's conduction edge, counts Cl from ½Cl₂ at rest, and has Kumagai and Oba's correction for a charge's images. The edges are from a 2×2×2 mesh through Γ. Electrons that spread over more than a quarter of the atoms are the band's, and give no value. Atoms' charges and spins, lengths and harmonic wavenumbers are r²SCAN's, the last with all but the defect's own atoms held. A free energy adds the ideal gases, those atoms' modes and an O₂'s spin states, less the chosen O's three modes for each O of the film that those atoms include or replace, and no other change in the film's vibrations or edges. To see whether the glass itself had relaxed, each of r²SCAN's forms was undone and relaxed, which can miss a gain. A form one hop away wasn't, and may include one. It's the end of a hop that was recorded, and others may end lower. In, Ga and Zn count as bonded to O, F or N within 2.65, 2.35 and 2.5 Å, and to Cl within 0.35 more. Two anions are bonded within 2.1 Å, or 2.3 with Cl. A metal's count of O leaves out an added O₂. Its bond to O is broken or made if it passes that length by 0.15 Å on both sides. Coordinates are in Å from the middle of the defect's anions, or from the O that has most of a lone hole, as are a form's distances to the chosen site and to other forms. The film's change leaves out any atom that is added or taken out, with its bonds.", "film's_making": "The film is modelled by 7 cubic, periodic and stoichiometric cells of 156 atoms, with no surface and no hydrogen of their own. A learned potential cooled each from a melt, at 10 K/ps from 1,900 to 700 K, at no pressure. 1 more of this film's cells was dropped for beginning to crystallise. r²SCAN relaxed the cells to zero pressure, though a cube keeps a shear stress of about 1 GPa, and aged them: it put a vacancy (neutral, and +2) or a proton at each O, or a hydride beside each metal atom, relaxed, undid that and relaxed again, and kept any form that was over 0.04 eV lower with no O–O or metal–metal bond. A wider search can still find lower ones. A sputtered or ALD film isn't made so, and its structure may differ.", "known_errors": "At 30 sites of ten such defects in three compositions, r²SCAN's search was repeated with up to twice the starts and other random shakes. Of their 55 forms, 51 kept their energy within 0.05 eV. The other four differed by 0.3 to 0.5 eV (20 to 35% of r²SCAN's mean gap), two each way, so a search can miss a lower form. In cells four times as large, relaxed again in r²SCAN at the lower cutoff and with no new search, 55 formation energies moved by 0.13 eV, and 39 levels by 0.12 (root mean squares; both about 9% of that gap). Those of charged added O, of two holes and of two trapped electrons moved by up to 0.5. At the same structures, 16 r²SCAN levels differed in VASP by 0.04 eV, and 47 formation energies by 0.08 (root mean squares; 3 and 6% of that gap).", "lab_check": "No energy or level of this defect in an amorphous film was compared with a measurement, so those and their trends with composition are unchecked. In crystals, the enthalpies of making ZnCl₂, GaCl₃ and InCl₃ from their metals' oxides and Cl₂, with O₂ given off, were compared with measured ones, at 298 K and with r²SCAN's harmonic modes. HSE06's were 0.06 eV off for each Cl (a root mean square; 25% of these small enthalpies), within our bar of 0.2 eV, r²SCAN's 28%, DD-PBE0's 24% and HISS's 9%. HSE06's changes between metals were off by 12% of the measured changes, within our bar of 50%. None has dispersion, which would lower these open crystals, so errors may cancel there. HSE06's gap of amorphous InGaZnO₄ is 21% under measured ones, and DD-PBE0's and HISS's are 8 to 9% over.", "cell": {"atoms": "In24 Zn48 O84", "side_Å": 12.53, "film's_density_g/cm³": 6.17}, "site": "cell 2, site 96, an O that was chosen at random, apart from its cell's others", "cell's_gap_eV": {"r²SCAN": 0.82, "HSE06": 1.93, "DD-PBE0": 2.61, "HISS": 2.83, "HSE06, relaxed": 2.02}, "calculated_static_permittivity_in_the_correction": 14.1, "charges": [{"charge": "−1", "starting_structures": "45", "it_is": "a chloride ion", "its_anions": [{"atom": "Cl", "its_metals_(and_how_many_O_each_has)": "Zn at 2.26 Å (3 O), Zn at 2.63 Å (3 O), Zn at 2.83 Å (4 O), In at 2.87 Å (4 O)", "Bader_charge_e": -0.67}], "from_the_chosen_site_Å": 3.25, "film's_change": {"furthest_move": "O by 1.76 Å", "move_over_0.5_Å": "4 O and 2 Zn", "bonds_broken": "1 In–O and 2 Zn–O", "bonds_made": "3 Zn–O"}, "atoms_within_3.5_Å_xyz": "Cl 0.00 0.00 0.00; Zn -0.69 1.54 1.50; Zn -0.79 -2.27 1.08; Zn -0.95 -1.65 -2.10; In 2.52 0.83 -1.11; O -2.43 -0.57 -1.46; O 1.50 2.46 -0.55; O 1.10 -2.43 1.25; Zn -0.04 2.67 -1.64; O 2.44 0.62 2.05; O -2.62 1.23 1.61; Zn 2.06 -2.59 -0.43; O 0.81 -2.52 -2.05; O -1.41 -3.03 -0.61; O 3.26 -0.99 -0.58", "its_own_atoms'_wavenumbers_cm⁻¹": [253, 191, 154], "formation_energy_eV": {"r²SCAN": -0.49, "HSE06": -0.39, "DD-PBE0": -0.71, "HISS": -1.04, "HSE06, relaxed": -0.41}, "of_which_the_images'_correction_in_r²SCAN_eV": 0.1, "to_add_for_a_free_energy_eV": {"against": "1 bar of Cl₂"}}], "note_on_the_runs": "A run of rough relaxations has up to four, with the time of all and the steps of the longest.", "run_times": ["rough r²SCAN relaxations of a search, in our DFT code, 14 runs (156 to 157 atoms): 58 to 1,182 s each on 4 vCPUs (AMD EPYC, Intel Xeon).", "relaxations with a learned potential, and not DFT (157 atoms): 6 s on one shared H100.", "r²SCAN relaxation and single point, in our DFT code, 2 runs (156 to 157 atoms): 129 to 488 s each on 8 vCPUs (AMD EPYC, Intel Xeon).", "single points in HSE06, DD-PBE0, HISS, with the search for lower states, in our DFT code, 2 runs (156 to 157 atoms): 40 to 42 s each on one H100.", "HSE06 relaxation and single point, in our DFT code, 2 runs (156 to 157 atoms): 21 to 25 s each on one H100.", "r²SCAN force constants by finite differences, in our DFT code, 2 runs (156 to 157 atoms): 181 to 521 s each on 8 vCPUs (AMD EPYC, Intel Xeon).", "the molecule Cl₂ in each method, with its modes, in our DFT code (2 atoms): 147 s on 8 vCPUs (AMD EPYC).", "rough r²SCAN relaxations of a search, in our DFT code (156 atoms): 37 s on 8 vCPUs (AMD EPYC).", "single points in r²SCAN, HSE06, DD-PBE0, HISS, with the search for lower states, in our DFT code (156 atoms): 104 s on one H100.", "single points in HSE06, with the search for lower states, in our DFT code (156 atoms): 34 s on one H100."]}